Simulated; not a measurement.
{"formula": "CsKZnCl4", "space_group": "P2_1/m", "property": "band gap", "method": {"name": "HSE06, without phonons or spin–orbit coupling, but for the values that name the coupling", "program": "dft"}, "caution": "The crystal's structure or ground state is in some doubt; see the notes after the results.", "structure": {"cell": {"a": 6.341, "b": 7.104, "c": 9.887, "beta": 113}, "sites": [["Cs", "2e", 0.1586, 0.25, 0.4036], ["K", "2e", 0.3074, 0.25, 0.9721], ["Zn", "2e", 0.6675, 0.25, 0.786], ["Cl", "2e", 0.8619, 0.25, 0.0344], ["Cl", "2e", 0.8929, 0.25, 0.66], ["Cl", "4f", 0.5566, 0.4915, 0.2645]], "relaxed_in": "r²SCAN+rVV10", "starting_structure": "a calculated one from the Alexandria database"}, "values": {"band_gap_eV": 6.07, "gap_type": "direct", "valence_top_at": "Γ", "conduction_bottom_at": "Γ", "least_direct_gap_eV": 6.07, "band_gap_with_spin_orbit_eV": 6.07}, "ground_state": {"method": "r²SCAN+rVV10", "program": "dft", "energy_above_hull_meV_per_atom": 0, "band_gap_eV": 5.25, "magnetic_order": "none"}, "notes_on_the_results": {"notes": ["Spin–orbit coupling doesn't change the gap in r²SCAN on this structure, and so is taken not to change HSE06's.", "The remaining notes are on the crystal's structure and ground state.", "The crystal's relaxation moved far from the starting structure."], "on_the_method": {"known_error": "In our tests on 19 halides to which it gave over 6 eV, HSE06 was 2 eV narrower than the measured gap on average."}}, "run_times": {"this_property": ["HSE06 single point with band energies (14 atoms, 12 k-points, bands at 6 k-points): 17 s on 16 vCPUs (AMD EPYC).", "r²SCAN single point, 2 runs (14 atoms): 11 s (24 k-points) and 21 s (90 k-points) on 4 vCPUs (AMD EPYC).", "r²SCAN single point with band energies (14 atoms, 24 k-points, bands at 70 k-points): 11 s on 16 vCPUs (AMD EPYC).", "r²SCAN single point with band energies (14 atoms, 24 k-points, bands at 5 k-points): 6 s on 4 vCPUs (AMD EPYC).", "r²SCAN+SOC single point with band energies (14 atoms, 24 k-points, with a search for the band edges over many further k-points): 14 s on 16 vCPUs (AMD EPYC).", "Together these used 14 vCPU-minutes.", "Of these, the runs added for a study of the band edges with spin–orbit coupling (methods run: r²SCAN, r²SCAN+SOC) used 9.2 vCPU-minutes.", "A calculation may also rest on runs that weren't added for it."]}}